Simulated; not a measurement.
{"film": "amorphous AlN", "guest": "Mn", "charge": "+1", "method": "Plane-wave PAW DFT in our DFT code, at Γ, in fixed periodic cells with one added atom of the guest. Many starts were proposed by a learned potential, and r²SCAN found every structure here, with a cutoff of 330 eV, coarse grids and a held total spin. Energies are single points at those structures, with a free spin and the program's search for lower electronic states, in r²SCAN, r²SCAN+rVV10 and PBEsol at 570 eV, and in HSE06 and DD-PBE0 at 510 eV. (The cutoffs are smooth, and the program's warnings quote their upper ends, 10% higher.) Another method may prefer another site, spin or path than r²SCAN's. DD-PBE0 is PBE0 with 1/ε∞ of exact exchange, here 0.23. A full shell with a wide gap was tested for a magnetic state only in r²SCAN. There is no spin–orbit coupling, and no thermal or zero-point term. A cell's highest filled and lowest empty Kohn–Sham levels are given where they lie at the guest, shifted for its images, which can put them outside the gap.", "cells": "The film is modelled by 6 periodic cells, with no surface, which were chosen from 12 for a low energy and a wide gap. First the learned potential PET-MAD-S 1.6 quenched them from the melt at a median rate of about 100 K/ps, with springs to keep hot anions from pairing. r²SCAN, in an earlier build of our DFT code, then aged each by keeping whichever of over 100 local disturbances lowered it, and r²SCAN+rVV10 relaxed it to zero stress. This record uses 3 of them.", "check_against_measurements": "This film and charge haven't been checked. In the method's main check, which it missed, singly charged ions' barriers in SiO₂ and As₂Se₃ were about a quarter too low. Six looser comparisons were from 56% too low to 31% too high, and four disputed or doubtful measurements were missed by factors of 2 to 9.", "known_errors": "Cells' barriers scatter by a median 21% of their mean. A missed chain leaves a barrier too high, and a missed site too low. Searched twice as hard from another seed, 11 barriers under 2.8 eV moved by a mean of 7% (37% at worst). Higher ones are usually too high: 11 moved by a mean of 12% (39% at worst), mostly downwards. The RPA, at r²SCAN's structures, differed from 113 full shells' barriers by a mean of 4%, and VASP's r²SCAN from 14 barriers by 1%. In cells four times as large, 9 barriers at charge +1 moved by a mean of 1.4%, and 3 other saddles weren't found again. Real films have rarer and deeper traps, and other defects, than a few small cells do.", "film_alone": {"atoms_in_a_cell": {"Al": 54, "N": 54}, "density_g_per_cm3": 3.11, "r²SCAN_permittivity_at_Γ_as_a_median_of_three_cells": {"static": 9.71, "optical": 4.26}, "gap_at_Γ_eV": {"r²SCAN": 2.81, "r²SCAN+rVV10": 2.77, "PBEsol": 2.27, "HSE06": 3.54, "DD-PBE0": 4.12}}, "definitions": "A cell's barrier is the highest top on the lowest chain of hops found that takes the guest from its lowest site to a site at least 10 Å away, and counts from the lowest site. The search, in r²SCAN, pulled the guest from the low sites in many directions, ran elastic bands between some of them, converged the saddles that mattered, and relaxed to both sides of each. The other methods were run only at the first site and r²SCAN's one or two highest tops, so they can miss their own highest. It's that atom's own barrier, with no field and no other defect. The charge is the whole cell's, and the barrier has no correction for its images. The film's strain energy is that of its atoms as they stand, with the guest taken away, over the untouched film. Its lasting change compares the last site with the first, each emptied and relaxed. Two of the film's atoms count as bonded up to 0.33 Å over their covalent radii's sum, unless both are Si, Ge, B or P and they share two or more N, O or C neighbours. A bond is listed as broken or made only if their distance also changes by over 0.5 Å, and a metal's contacts with metals, Si or Ge aren't listed.", "this_charge's_mean_energy_over_the_stablest_at_mid-gap_eV": {"r²SCAN": 0.0, "HSE06": 0.03}, "mean_barrier_eV": {"r²SCAN": 2.96, "r²SCAN+rVV10": 2.95, "PBEsol": 2.59, "HSE06": 3.04, "DD-PBE0": 3.02}, "methods_spread_percent_of_r²SCAN's": 15, "methods_agree_on_the_cells'_order": true, "rates": {"about": "log₁₀ of the rate a second of such a move, from each method's mean barrier, with an assumed prefactor of 10¹³ a second, no field, and the film and the charge unchanged. An error of 0.2 eV is 1.5 powers of ten at 400 °C.", "100 °C": {"r²SCAN": -27.0, "r²SCAN+rVV10": -26.8, "PBEsol": -22.0, "HSE06": -28.1, "DD-PBE0": -27.8, "r²SCAN's_slowest_and_fastest_cells": [-32.9, -18.5]}, "400 °C": {"r²SCAN": -9.2, "r²SCAN+rVV10": -9.1, "PBEsol": -6.4, "HSE06": -9.8, "DD-PBE0": -9.6, "r²SCAN's_slowest_and_fastest_cells": [-12.5, -4.5]}}, "by_cell": {"cell 1": {"search": "6 paths that a learned potential proposed, 250 pulls and 16 bands met 72 sites and 21 converged saddles, in 7,401 force calls, of which the last 3,858 gained little or nothing.", "barrier_eV": {"r²SCAN": 2.34, "r²SCAN+rVV10": 2.29, "PBEsol": 1.79, "HSE06": 2.44, "DD-PBE0": 2.39}, "r²SCAN": {"lowest_site": {"film's_bonds_changed": {"broken": {"Al–N": 4}, "made": {"Al–N": 5}}, "neighbours_Å": "N 1.91, N 1.97, Al 2.69, Al 3.17", "guest's_Bader_charge_e": 0.65, "cell's_moment_μB": 4.0, "guest's_Hirshfeld_moment_μB": 3.91, "highest_filled_level": {"over_the_film's_valence_edge_eV": 0.26, "share_on_the_guest": 0.37}, "film's_strain_energy_eV": 3.43, "atoms_within_3.6_Å_of_the_guest_xyz": "N 1.82 -0.55 0.20; N -1.60 -0.03 1.14; Al 0.13 2.48 -1.05; Al 1.77 -0.25 2.02; Al -2.45 -1.18 -0.06; N 0.47 -1.56 2.45; N -1.26 -2.65 -0.16; Al -1.16 -0.78 2.84; Al 0.15 -2.95 1.17; Al 2.23 -2.15 -0.74; N -2.73 -0.35 -1.73; Al 0.71 -0.73 -3.21; Al -2.34 1.35 2.13; N 1.17 -2.29 -2.29; N -1.64 2.63 -1.50; Al -2.08 1.17 -2.53; Al 3.54 0.07 -0.12; N 2.35 1.54 2.19"}, "highest_top": {"distance_from_the_lowest_site_Å": 4.3, "film's_bonds_changed_since_then": {"broken": {"Al–N": 6}, "made": {"Al–N": 5}}, "neighbours_Å": "N 2.02, N 2.02, Al 2.48, N 2.50, Al 2.50, Al 2.56", "guest's_Bader_charge_e": 0.55, "cell's_moment_μB": 4.0, "guest's_Hirshfeld_moment_μB": 3.62, "highest_filled_level": {"over_the_film's_valence_edge_eV": 1.23, "share_on_the_guest": 0.48}, "film's_strain_energy_eV": 1.97, "atoms_within_3.6_Å_of_the_guest_xyz": "N 1.48 1.08 0.84; N -1.93 0.38 -0.47; Al -1.26 2.12 -0.27; N 0.60 -2.23 0.96; Al 2.06 -0.72 1.23; Al -1.60 -1.28 -1.53; Al -0.01 1.58 2.08; Al 1.37 2.18 -0.76; N -0.95 -0.01 2.56; N 0.15 -1.82 -2.10; Al -2.57 -0.07 1.29; Al 1.30 -2.47 -0.77; N 1.56 1.03 -2.29; N 2.67 -1.24 -0.45; Al 0.16 -0.22 -3.24; Al -1.14 -2.91 1.11; Al 2.99 0.02 -1.64; N -1.23 2.86 1.41; N -2.33 -2.49 -0.43; N -0.05 3.33 -0.96"}, "hops": [{"top_eV": 1.76, "neighbours_at_the_top_Å": "N 1.88, N 2.13, N 2.37, Al 2.48, Al 2.60", "next_site_eV": 0.9, "neighbours_there_Å": "N 1.98, N 1.98, Al 2.33, N 2.38, Al 2.44, N 2.47", "guest_moves_Å": 2.6, "film's_largest_move_Å": 1.9, "lesser_sites_passed": 3}, {"top_eV": 1.82, "neighbours_at_the_top_Å": "N 2.00, N 2.15, Al 2.37, Al 2.40, N 2.53, Al 2.77", "next_site_eV": 0.83, "neighbours_there_Å": "N 2.00, N 2.02, N 2.31, Al 2.38, Al 2.78", "guest_moves_Å": 2.4, "film's_largest_move_Å": 0.8}, {"top_eV": 1.34, "neighbours_at_the_top_Å": "N 2.14, N 2.15, N 2.22, Al 2.38, Al 2.47, Al 2.53, Al 3.01", "next_site_eV": 0.31, "neighbours_there_Å": "N 1.91, N 1.98, N 2.22, Al 2.56, Al 2.71", "guest_moves_Å": 3.0, "film's_largest_move_Å": 0.9, "lesser_sites_passed": 1}, {"top_eV": 2.34, "neighbours_at_the_top_Å": "N 2.02, N 2.02, Al 2.48, N 2.50, Al 2.50, Al 2.56", "next_site_eV": 0.7, "neighbours_there_Å": "N 1.96, N 2.00, N 2.19, N 2.51, Al 2.56", "guest_moves_Å": 3.7, "film's_largest_move_Å": 1.2}, {"top_eV": 1.41, "neighbours_at_the_top_Å": "N 1.86, N 1.98, Al 2.46, Al 2.53, Al 2.64", "next_site_eV": 0.74, "neighbours_there_Å": "N 1.86, N 1.94, N 2.22, Al 2.55, Al 2.59", "guest_moves_Å": 2.3, "film's_largest_move_Å": 1.2}, {"top_eV": 2.14, "neighbours_at_the_top_Å": "N 1.92, N 1.99, Al 2.31, N 2.36, N 2.51, Al 2.63", "next_site_eV": 0.0, "neighbours_there_Å": "N 1.91, N 1.97, Al 2.69, Al 3.17", "guest_moves_Å": 3.4, "film's_largest_move_Å": 1.4, "lesser_sites_passed": 4}], "film's_bonds_changed_at_the_end": "none", "lasting_change_in_the_film_eV": 0.0}}, "cell 2": {"search": "13 paths that a learned potential proposed, 648 pulls and 35 bands met 204 sites and 55 converged saddles, in 22,581 force calls, of which the last 4,841 gained little or nothing. It had gone on from a lower site that was found after it first ended.", "barrier_eV": {"r²SCAN": 3.13, "r²SCAN+rVV10": 3.15, "PBEsol": 2.84, "HSE06": 3.21, "DD-PBE0": 3.21}, "r²SCAN": {"lowest_site": {"film's_bonds_changed": {"broken": {"Al–N": 7}, "made": {"Al–N": 5}}, "neighbours_Å": "N 2.00, N 2.07, N 2.12, N 2.60, Al 2.69", "guest's_Bader_charge_e": 0.96, "cell's_moment_μB": 4.0, "guest's_Hirshfeld_moment_μB": 3.9, "highest_filled_level": {"over_the_film's_valence_edge_eV": 0.59, "share_on_the_guest": 0.23}, "film's_strain_energy_eV": 4.03, "atoms_within_3.6_Å_of_the_guest_xyz": "N -0.77 -1.66 0.82; N -0.26 1.41 1.50; N 1.55 0.83 -1.19; N -1.56 1.40 -1.53; Al 0.19 1.86 -1.84; Al -0.14 -1.34 -2.33; Al 0.88 -2.36 1.18; Al 2.45 -0.81 -1.34; Al -1.95 -0.96 2.10; Al -2.91 0.60 -0.55; N 2.41 -1.90 0.25; N -2.89 0.60 1.28; Al 0.79 2.85 1.30; Al -1.17 -3.03 -0.41; Al -2.01 2.12 1.75; N 0.36 3.37 -0.58; Al 2.32 2.49 -0.78; Al -0.37 1.12 3.35"}, "highest_top": {"distance_from_the_lowest_site_Å": 9.6, "film's_bonds_changed_since_then": {"broken": {"Al–N": 5}, "made": {"Al–N": 7}}, "neighbours_Å": "N 1.91, N 1.97, Al 2.25, N 2.27, Al 2.34, N 2.36, Al 2.48", "guest's_Bader_charge_e": 0.73, "cell's_moment_μB": 4.0, "guest's_Hirshfeld_moment_μB": 3.68, "highest_filled_level": {"over_the_film's_valence_edge_eV": 1.08, "share_on_the_guest": 0.33}, "film's_strain_energy_eV": 2.76, "atoms_within_3.6_Å_of_the_guest_xyz": "N -1.14 0.17 1.52; N 0.11 0.16 -1.96; Al -0.04 -1.33 1.82; N 0.97 1.98 0.53; Al 0.02 2.01 -1.20; N 0.00 -2.35 0.20; Al 0.14 -1.85 -1.64; Al -0.22 1.63 2.04; Al 2.70 1.02 0.41; Al -2.79 -0.40 0.99; N -2.88 -0.93 -0.78; N -1.90 2.24 -1.21; Al 1.85 -0.07 -2.66; N 3.06 0.24 -1.29; Al -3.11 0.75 -1.56; N 3.25 -0.56 1.38"}, "hops": [{"top_eV": 2.36, "neighbours_at_the_top_Å": "N 2.05, N 2.16, N 2.22, Al 2.50, Al 2.53, N 2.53", "next_site_eV": 0.8, "neighbours_there_Å": "N 2.06, N 2.11, N 2.32, N 2.38, Al 2.51", "guest_moves_Å": 1.8, "film's_largest_move_Å": 4.2, "lesser_sites_passed": 5}, {"top_eV": 2.64, "neighbours_at_the_top_Å": "N 1.86, N 2.01, N 2.29, Al 2.47", "next_site_eV": 0.68, "neighbours_there_Å": "N 1.93, N 2.04, N 2.13, Al 2.36, N 2.44", "guest_moves_Å": 3.2, "film's_largest_move_Å": 2.1, "lesser_sites_passed": 3}, {"top_eV": 2.58, "neighbours_at_the_top_Å": "N 1.95, N 2.07, Al 2.31, N 2.47, N 2.68", "next_site_eV": 0.39, "neighbours_there_Å": "N 1.98, N 2.06, N 2.36, Al 2.50, N 2.69", "guest_moves_Å": 4.1, "film's_largest_move_Å": 2.1, "lesser_sites_passed": 8}, {"top_eV": 2.9, "top_is": "the highest point of a pull or a band, as no saddle converged", "neighbours_at_the_top_Å": "N 1.97, N 2.06, N 2.09, N 2.28, Al 2.41, Al 2.55, Al 3.17", "next_site_eV": 0.9, "neighbours_there_Å": "N 1.97, N 2.20, N 2.23, N 2.38, Al 2.40, Al 2.44", "guest_moves_Å": 5.5, "film's_largest_move_Å": 1.5, "lesser_sites_passed": 4}, {"top_eV": 2.55, "neighbours_at_the_top_Å": "N 1.89, N 2.17, Al 2.46, Al 2.48, Al 2.56, Al 2.61", "next_site_eV": 1.18, "neighbours_there_Å": "N 1.87, N 2.19, N 2.31, N 2.37, Al 2.57, Al 2.81", "guest_moves_Å": 3.3, "film's_largest_move_Å": 1.9, "lesser_sites_passed": 2}, {"top_eV": 3.13, "neighbours_at_the_top_Å": "N 1.91, N 1.97, Al 2.25, N 2.27, Al 2.34, N 2.36, Al 2.48", "next_site_eV": 2.45, "neighbours_there_Å": "N 1.93, N 1.98, N 2.03, N 2.25, Al 2.40", "guest_moves_Å": 3.7, "film's_largest_move_Å": 1.9, "lesser_sites_passed": 2}], "film's_bonds_changed_at_the_end": {"broken": {"Al–N": 5}, "made": {"Al–N": 7}}, "lasting_change_in_the_film_eV": -2.39}}, "cell 3": {"search": "8 paths that a learned potential proposed, 431 pulls and 17 bands met 142 sites and 54 converged saddles, in 15,323 force calls, of which the last 4,793 gained little or nothing.", "barrier_eV": {"r²SCAN": 3.4, "r²SCAN+rVV10": 3.41, "PBEsol": 3.16, "HSE06": 3.47, "DD-PBE0": 3.46}, "r²SCAN": {"lowest_site": {"film's_bonds_changed": {"broken": {"Al–N": 3}, "made": {"Al–N": 2}}, "neighbours_Å": "N 1.91, N 1.94, N 2.26, Al 2.51, Al 3.14", "guest's_Bader_charge_e": 0.56, "cell's_moment_μB": 4.0, "guest's_Hirshfeld_moment_μB": 3.67, "highest_filled_level": {"over_the_film's_valence_edge_eV": 0.04, "share_on_the_guest": 0.34}, "lowest_empty_level": {"over_the_film's_valence_edge_eV": 2.09, "share_on_the_guest": 0.65}, "film's_strain_energy_eV": 2.65, "atoms_within_3.6_Å_of_the_guest_xyz": "N -0.84 1.66 0.44; N 1.21 -1.42 -0.54; N 0.11 1.02 -2.02; Al -1.57 -1.58 -1.16; Al 1.21 -0.45 -2.23; Al 0.18 2.55 -0.99; Al 0.26 -2.95 0.04; Al 0.10 2.35 1.84; Al -2.10 -1.62 1.68; Al -2.59 1.44 1.12; Al 2.82 -1.32 0.57; N -0.52 -2.73 1.70; Al -1.57 0.98 -2.72; N 1.83 1.80 2.17; N -2.43 -0.61 -2.39; N -3.01 -1.77 0.06; Al 1.67 0.22 3.11; N -2.55 0.04 2.47; Al 2.90 1.97 0.65"}, "highest_top": {"distance_from_the_lowest_site_Å": 4.3, "film's_bonds_changed_since_then": {"broken": {"Al–N": 3}, "made": {"Al–N": 3}}, "neighbours_Å": "N 1.91, N 2.08, N 2.22, Al 2.28, Al 2.42, Al 2.42, Al 2.72", "guest's_Bader_charge_e": 0.45, "cell's_moment_μB": 4.0, "guest's_Hirshfeld_moment_μB": 3.55, "highest_filled_level": {"over_the_film's_valence_edge_eV": 0.15, "share_on_the_guest": 0.35}, "lowest_empty_level": {"over_the_film's_valence_edge_eV": 1.64, "share_on_the_guest": 0.55}, "film's_strain_energy_eV": 3.64, "atoms_within_3.6_Å_of_the_guest_xyz": "N 1.07 1.34 0.84; N -1.89 0.83 0.30; N -0.94 -1.97 0.39; Al -0.55 1.23 1.83; Al 0.87 -2.18 -0.58; Al 1.29 0.42 -2.01; N -0.15 -0.30 2.68; Al 0.39 -1.86 1.94; Al -2.55 -0.89 0.80; N -0.41 0.38 -2.82; Al -1.94 1.03 -1.87; N 1.98 -1.91 0.87; Al 1.60 2.55 -0.42; N 1.72 -1.50 -2.22; Al 0.19 -1.40 -3.26"}, "hops": [{"top_eV": 3.36, "neighbours_at_the_top_Å": "N 1.87, N 2.15, Al 2.25, N 2.29, Al 2.33, N 2.56, Al 2.62", "next_site_eV": 0.81, "neighbours_there_Å": "N 1.86, N 1.96, N 2.09, Al 2.43, Al 2.59, Al 3.16", "guest_moves_Å": 2.7, "film's_largest_move_Å": 2.2, "lesser_sites_passed": 5}, {"top_eV": 3.4, "neighbours_at_the_top_Å": "N 1.91, N 2.08, N 2.22, Al 2.28, Al 2.42, Al 2.42, Al 2.72", "next_site_eV": 1.74, "neighbours_there_Å": "N 1.91, N 2.06, Al 2.41, N 2.53, Al 3.16", "guest_moves_Å": 4.0, "film's_largest_move_Å": 0.7, "lesser_sites_passed": 3}, {"top_eV": 2.15, "neighbours_at_the_top_Å": "N 1.91, N 2.11, N 2.16, Al 2.41, Al 2.53", "next_site_eV": 1.54, "neighbours_there_Å": "N 1.93, N 1.97, Al 2.55, Al 3.05, Al 3.12", "guest_moves_Å": 1.2, "film's_largest_move_Å": 1.7, "lesser_sites_passed": 1}, {"top_eV": 3.22, "neighbours_at_the_top_Å": "N 1.84, N 1.92, Al 2.33, N 2.54", "next_site_eV": 0.59, "neighbours_there_Å": "N 1.99, N 2.13, N 2.31, Al 2.61, Al 2.80, Al 3.10", "guest_moves_Å": 4.3, "film's_largest_move_Å": 2.1, "lesser_sites_passed": 2}, {"top_eV": 2.98, "neighbours_at_the_top_Å": "N 2.18, N 2.19, N 2.24, Al 2.38, N 2.40, Al 2.43, Al 2.48, Al 2.54, N 2.60", "next_site_eV": 2.45, "neighbours_there_Å": "N 1.98, N 2.24, N 2.33, Al 2.52, Al 2.58, N 2.62, N 2.64, Al 2.70, Al 2.84", "guest_moves_Å": 4.2, "film's_largest_move_Å": 0.3, "lesser_sites_passed": 1}, {"top_eV": 3.16, "neighbours_at_the_top_Å": "N 2.04, N 2.24, N 2.25, Al 2.37, N 2.56, Al 2.60, Al 2.61, N 2.64", "next_site_eV": 2.61, "neighbours_there_Å": "N 2.02, N 2.08, N 2.35, Al 2.37, Al 2.59, N 2.61", "guest_moves_Å": 2.2, "film's_largest_move_Å": 1.6}], "film's_bonds_changed_at_the_end": {"broken": {"Al–N": 3}, "made": {"Al–N": 4}}, "lasting_change_in_the_film_eV": -0.69}}}, "run_times": ["further relaxations at one charge, in r²SCAN at the searches' cutoff, in our DFT code, 3 runs (109 atoms): 85 to 93 s each on one H100.", "a stretch of the search for hops, in r²SCAN at the searches' cutoff, in our DFT code, 9 runs (109 atoms): 563 to 1,802 s each on one H100.", "searches for saddles and their ends with a learned potential, and not DFT, 8 runs (109 atoms): 206 to 485 s each on one shared H100.", "saddles from proposed paths, in r²SCAN at the searches' cutoff, in our DFT code, 4 runs (109 atoms): 98 to 219 s each on one H100.", "bands that could complete a lower chain, in r²SCAN at the searches' cutoff, in our DFT code, 5 runs (109 atoms): 27 to 64 s each on one H100.", "single points in r²SCAN, with the search for lower states, in our DFT code, 13 runs (108 to 109 atoms): 41 to 521 s each on 8 vCPUs (AMD EPYC 9755).", "single points in r²SCAN, then r²SCAN+rVV10, then PBEsol, with the search for lower states, in our DFT code, 8 runs (109 atoms): 142 to 284 s each on 8 vCPUs (AMD EPYC 9755).", "single points in HSE06, then DD-PBE0, with the search for lower states, in our DFT code, 8 runs (109 atoms): 24 to 35 s each on one H100.", "relaxations of the film with the guest taken out, in r²SCAN at the searches' cutoff, in our DFT code, 4 runs (108 atoms): 92 to 443 s each on 4 vCPUs (AMD EPYC 9755)."]}